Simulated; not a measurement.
{"formula": "Y5Rh2Pd", "space_group": "I4/mcm", "property": "magnetic ground state among collinear orders", "method": {"name": "r²SCAN", "program": "dft", "known_error": "On metals with no moment on V to Ni or in an f shell in our tests, it told rightly whether a magnet has a net moment or is an antiferromagnet in 4 of 7, gave moments to 7 of 18 that have no magnetic order, and made weak magnets' moments several times too large. Its competing phases and elements may have used any of our builds. Put on one zero, their energies agreed within 0.13 meV per atom in nine of ten, but about one magnetic run in fifty ended in another state."}, "notes": ["The moments are spins alone, and a site's is that within a sphere whose radius is about 0.4 of its atom's shortest bond.", "A label such as Y2 counts that element's sites, in the structure's order."], "caution": "Some of these results are doubtful; see the notes after them.", "values": {"magnetic_order": "ferromagnetic", "kind_of_order_is_decided_in_this_method": false, "net_moment_μB_per_formula_unit": 0.6, "magnetisation_T": 0.036, "site_moments_μB": {"Y2": 0.04}, "spin_polarisation_at_fermi_level_percent": -11, "list_of_orders": [{"order": "parallel spins", "energy_meV_per_magnetic_atom": 0}, {"order": "no moments", "energy_meV_per_magnetic_atom": 1.7}]}, "structure": {"cell": {"a": 7.503, "c": 13.691}, "sites": [["Y", "4c", 0, 0, 0], ["Y", "16l", 0.1665, 0.6665, 0.14], ["Rh", "8h", 0.365, 0.865, 0], ["Pd", "4a", 0, 0, 0.25]], "relaxed_in": "r²SCAN", "starting_structure": "a calculated one from the Alexandria database"}, "ground_state": {"method": "r²SCAN", "program": "dft", "energy_above_hull_meV_per_atom": 29}, "notes_on_the_results": {"notes": ["By their coarse meshes of k-points, the list's energies can be several meV off.", "The polarisation is averaged over about 0.1 eV, and is negative since it favours the minority spin.", "The magnetic order is undecided, since the lowest states are too close to rank with confidence. One of them has no moments, and the values are for another. DFT often gives a metal weak moments that the real one lacks, so this one's may not be real.", "This is the lowest state found from ten collinear starts. The list's distances and energies, per magnetic atom, are from rougher runs with fewer k-points, on the structure relaxed from parallel spins. With the two compared states relaxed and with the full k-points, the best other state lies 1.4 meV per magnetic atom higher. Most of the moment lies outside the spheres of the atoms that count as magnetic, so these energies aren't couplings between those atoms' spins. The atoms that count as magnetic here are 4/5 of the Y and all of the Pd."]}}